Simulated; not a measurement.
{"formula": "Li2SO4·H2O", "space_group": "P2_1", "property": "the gap in a hybrid made for molecules, with unscreened exchange at long range", "method": {"name": "a long-range corrected hybrid, starting from the crystal as relaxed in r²SCAN", "program": "dft", "settings": {"hybrid": "LC-wPBE"}, "run_in": "LC-ωPBE", "as_run": ["The DFT code calculated the crystal as relaxed in r²SCAN, with no atom moved, in LC-ωPBE, which has no exact exchange at short range and 100% at long range, on PBE."], "in_general": "CAM-B3LYP (Yanai et al., 2004) and LC-ωPBE (Vydrov and Scuseria, 2006) lack a crystal's screening. Spin–orbit coupling and zero-point motion are left out. Allowing for those, in our tests CAM-B3LYP's gaps were 1 to 3 eV too wide in semiconductors and main-group oxides, and LC-ωPBE's 4 to 5, reaching 5 and 7 with partly filled d shells. CAM-B3LYP was within about 1 eV in alkali halides and alkaline-earth fluorides. The DFT code gives the levels and the moments. Our own scripts find the band edges, taking levels between the k-mesh's points from a like hybrid of shorter range."}, "notes": ["The DFT code calculated the crystal as relaxed in r²SCAN, with no atom moved, in LC-ωPBE, which has no exact exchange at short range and 100% at long range, on PBE."], "values": {"band_gap_by_LC-ωPBE_in_eV": 13.45}, "structure": {"cell": {"a": 5.457, "b": 4.82, "c": 8.134, "beta": 107.05}, "sites": [["Li", "2a", 0.0593, 0, 0.3953], ["Li", "2a", 0.1959, 0.5099, 0.0068], ["H", "2a", 0.4719, 0.8927, 0.3149], ["H", "2a", 0.4931, 0.6348, 0.5485], ["S", "2a", 0.209, 0.0122, 0.7919], ["O", "2a", 0.0645, 0.124, 0.621], ["O", "2a", 0.1028, 0.1331, 0.9244], ["O", "2a", 0.1764, 0.7065, 0.79], ["O", "2a", 0.4138, 0.9645, 0.4088], ["O", "2a", 0.4811, 0.0869, 0.8287]], "relaxed_in": "r²SCAN", "starting_structure": "a measured one from the Crystallography Open Database"}, "notes_on_the_results": {"notes": ["Band gap (LC-ωPBE): 13.45 eV, direct, at Γ. r²SCAN's own gap is 6.48 eV, and direct."]}, "run_times": {"this_calculation": ["LC-ωPBE single point (20 atoms, 24 k-points): 24 s on 16 vCPUs (AMD EPYC).", "The DFT code, double-range-separated hybrid single point with band energies (20 atoms, 24 k-points, bands at 4 k-points): 37 s on 16 vCPUs (AMD EPYC).", "Together these used 16 vCPU-minutes."]}}